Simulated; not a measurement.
{"formula": "Sr2InGaS5", "space_group": "Cmc2_1", "property": "spin–orbit splittings at the band edges", "method": {"name": "r²SCAN with spin–orbit coupling", "program": "dft", "known_error": "In our tests on 11 semiconductors with no atom heavier than tellurium, r²SCAN's split-off energies were typically 5% under the measured ones (in Carrier and Wei, arXiv:cond-mat/0403409), while its gaps are usually too narrow, and its spin splittings have had only one test against measurement (Sakano et al., arXiv:1205.3005)."}, "notes": ["The bands, and so the gap, were made self-consistent with spin–orbit coupling, with no atom moved.", "Coordinates of k are in the reciprocal axes of the conventional cell.", "The remaining notes are on the crystal's structure and ground state.", "The gap in r²SCAN is typically 20 to 30% too narrow, by our tests."], "caution": "Some of these results are doubtful; see the notes after them.", "values": {"r²SCAN_gap_without_the_coupling_eV": 2.24, "r²SCAN_gap_with_the_coupling_eV": 2.22, "valence_top_at": "near k = (0.01, 0, 0)", "conduction_bottom_at": "zone-boundary point k = (0, 1, 0)", "valence_spin_splitting_meV": 12, "valence_spin_splitting_coefficient_α_eV_Å": 0.26, "conduction_spin_splitting_meV": 0, "conduction_spin_splitting_coefficient_α_eV_Å": "under 0.05"}, "structure": {"cell": {"a": 3.868, "b": 18.013, "c": 12.096}, "sites": [["Sr", "4a", 0, 0.1134, 0], ["Sr", "4a", 0, 0.1227, 0.3698], ["In", "4a", 0, 0.2186, 0.6521], ["Ga", "4a", 0, 0.4399, 0.2379], ["S", "4a", 0, 0.0471, 0.6324], ["S", "4a", 0, 0.2854, 0.0081], ["S", "4a", 0, 0.3171, 0.2971], ["S", "4a", 0, 0.3557, 0.6814], ["S", "4a", 0, 0.4979, 0.4005]], "relaxed_in": "r²SCAN", "starting_structure": "a calculated one from the Alexandria database"}, "ground_state": {"method": "r²SCAN", "program": "dft", "energy_above_hull_meV_per_atom": 20, "magnetic_order": "none"}, "notes_on_the_results": {"notes": ["Without the coupling, the valence edge at Γ has three levels within 104 meV. With it, the second pair of levels there lies 33 meV lower than the first, and the third 141 meV lower. The closest fit to one threefold level has a split-off energy of 81 meV. That doesn't count as a value, since without the coupling another level lies only 97 meV beyond them, and may be among those pairs.", "Without the coupling, the conduction edge isn't a threefold level that lies clear of the other bands, so it gets no split-off energy.", "Spins at the valence edge: the band's two branches lie 12 meV apart. The edge lies 0.023 Å⁻¹ from Γ, where time reversal makes them meet, and 1.4 meV higher than the band there. Near Γ they part by 2αk, with a linear coefficient α of 0.26 eV Å along [1 0 0] and next to nothing across it. The spins keep mostly to one axis, along [0 1 0]. Their component along it makes up 100% of their squared length, with each direction of k weighted by its splitting squared. Rashba's pattern makes up 50% of the spins' squared length, with the same weights.", "Spins at the conduction edge: the band's two branches lie within 1 meV of each other. Near the zone-boundary point k = (0, 1, 0) they have no splitting that is linear in k, or one with a coefficient under 0.05 eV Å. The fit gives about 0.014, which is too small to be resolved here."]}, "run_times": {"this_property": ["r²SCAN+SOC single point with band energies (18 atoms, 24 k-points, with a search for the band edges over many further k-points): 1.9 min on 16 vCPUs (AMD EPYC)."]}}